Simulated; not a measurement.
{"formula": "CuMg2InSe4", "space_group": "Cm", "property": "band gap", "method": {"name": "HSE06, without phonons or spin–orbit coupling, but for the values that name the coupling", "program": "dft", "known_error": "In our tests on 80 compounds of Cu or Ag, HSE06 missed the measured gap by 0.35 eV on average, and was usually too narrow."}, "notes": ["The change that spin–orbit coupling makes to the gap is from HSE06 made self-consistent with it."], "values": {"band_gap_eV": 1.03, "gap_type": "direct", "valence_top_at": "Γ", "conduction_bottom_at": "Γ", "least_direct_gap_eV": 1.03, "band_gap_with_spin_orbit_eV": 1.01, "least_direct_gap_with_spin_orbit_eV": 1.01}, "structure": {"cell": {"a": 15.263, "b": 4.158, "c": 7.186, "beta": 118.16}, "sites": [["Cu", "2a", 0, 0, 0], ["Mg", "2a", 0.247, 0, 0.587], ["Mg", "2a", 0.743, 0, 0.0988], ["In", "2a", 0.4896, 0, 0.5177], ["Se", "2a", 0.1809, 0, 0.194], ["Se", "2a", 0.4372, 0, 0.809], ["Se", "2a", 0.6842, 0, 0.6994], ["Se", "2a", 0.9367, 0, 0.2609]], "relaxed_in": "r²SCAN+rVV10", "starting_structure": "a calculated one, made by putting other elements into a structure from the Materials Project or the Crystallography Open Database and relaxing it with the learned potential PET-OMat"}, "ground_state": {"method": "r²SCAN+rVV10", "program": "dft", "energy_above_hull_meV_per_atom": 45, "band_gap_eV": 0.25, "magnetic_order": "none"}, "run_times": {"this_property": ["HSE06 single point, 2 runs (8 atoms): 23 s (80 k-points) and 29 s (48 k-points) on 16 vCPUs (AMD EPYC).", "r²SCAN+SOC single point with band energies (8 atoms, 60 k-points, with a search for the band edges over many further k-points): 20 s on 16 vCPUs (AMD EPYC).", "HSE06+SOC single point (8 atoms, 48 k-points): 57 s on 16 vCPUs (AMD EPYC 9R05).", "r²SCAN single point, 2 runs (8 atoms): 10 s (48 k-points) and 22 s (192 k-points) on 4 vCPUs (Intel Xeon).", "r²SCAN single point with band energies, 2 runs (8 atoms, 135 k-points): 15 s (bands at 5 k-points) and 36 s (bands at 204 k-points) on 4 vCPUs.", "Together these used 40 vCPU-minutes."]}}